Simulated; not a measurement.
{"formula": "TlGdZnS3", "space_group": "Cmcm", "property": "altermagnetism and spin splitting", "method": {"name": "r²SCAN+rVV10", "program": "dft", "known_error": "Its classing of a given order agreed with a second analysis for all 137 antiferromagnets in our tests, so it is as sure as the calculated order and structure."}, "notes": ["The values leave out spin–orbit coupling.", "The remaining notes are on the crystal's structure and ground state.", "The gap in r²SCAN+rVV10 is typically 20 to 30% too narrow, by our tests.", "r²SCAN+rVV10 can choose the wrong magnetic order, or give one to a crystal that really has none."], "values": {"is_altermagnet": false, "largest_spin_moment_within_a_sphere_μB": 6.96, "best_other_order_less_best_altermagnet_meV_per_magnetic_atom": -1.6}, "structure": {"cell": {"a": 3.979, "b": 13.916, "c": 10.596}, "sites": [["Tl", "4c", 0, 0.2548, 0.25], ["Gd", "4a", 0, 0, 0], ["Zn", "4c", 0, 0.5404, 0.25], ["S", "4c", 0, 0.9403, 0.25], ["S", "8f", 0, 0.3722, 0.5658]], "relaxed_in": "r²SCAN+rVV10", "starting_structure": "a calculated one from the Open Quantum Materials Database"}, "ground_state": {"method": "r²SCAN+rVV10", "program": "dft", "energy_above_hull_meV_per_atom": 51, "magnetic_order": "antiferromagnetic"}, "notes_on_the_results": {"notes": ["In the calculated order, spins are opposed in all of the Gd–Gd pairs at 3.98 Å and in all at 5.30 Å. The real crystal's pattern can be another.", "It isn't an altermagnet, since a translation takes one spin's atoms to the other's, which makes the two spins' bands the same at every k-point. Of the orders that were searched, the best altermagnet lies 1.6 meV per Gd higher. That compares the best order of each sort on the structure and k-points of the search's rougher runs, and so leaves out what each gains by relaxing."]}}